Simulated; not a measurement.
{"series": "Dopants on 2.78% of the Ga sites of GaN (1.2×10²¹ cm⁻³)", "what_changes": "the dopant", "about": "These values are gathered from the members' own records, and the series may have further members that aren't given here. A pair of members is compared in the methods that have both. The methods disagree on it if two put it in opposite orders, each by more than any stated margin, and it's otherwise too close to tell if one is within that margin. Signs are counted likewise. A percentage is null where the mean size is within the margin. Agreement between methods doesn't show that they're right.", "quantities": [{"quantity": "free electrons for each dopant, with holes negative", "methods_and_checks": ["Plane-wave PAW calculations in VASP 6.6.1 (our patched build) of ordered supercells with the undoped lattice, on r²SCAN's structures (with rVV10 in a layered host), with no spin–orbit coupling. Our own script unfolds their bands onto the host's."], "agreement": {"margin": 0.15, "all methods": {"on_each_pair's_order": {"agree": 87, "disagree": 0, "too_close_to_tell": 49}}, "TASK against HSE06": {"on_each_pair's_order": {"agree": 73, "disagree": 0, "too_close_to_tell": 47}, "mean_difference": 0.00375, "mean_absolute_difference_as_percent_of_the_mean_size": 0.9}, "LAK against HSE06": {"on_each_pair's_order": {"agree": 73, "disagree": 0, "too_close_to_tell": 47}, "mean_difference": 0.00375, "mean_absolute_difference_as_percent_of_the_mean_size": 0.9}, "r²SCAN against HSE06": {"on_each_pair's_order": {"agree": 66, "disagree": 0, "too_close_to_tell": 39}, "mean_difference": 0.0107, "mean_absolute_difference_as_percent_of_the_mean_size": 2.3}}}, {"quantity": "the change in the gap between the host's band edges, at the undoped lattice, in eV", "methods_and_checks": ["Plane-wave PAW calculations in VASP 6.6.1 (our patched build) of ordered supercells with the undoped lattice, on r²SCAN's structures (with rVV10 in a layered host), with no spin–orbit coupling. Our own script unfolds their bands onto the host's. None of these functionals has the carriers' dynamical screening, which narrows a real doped crystal's gap, and only the hybrid has part of their exchange. The gap's narrowing by carriers missed our check: for Si in β-Ga₂O₃ and Zn in GaAs, HSE06 gave only about 12% of that inferred from measurements, and the meta-GGAs about 5%. For 11 isovalent dopants in tetrahedral hosts and In₂O₃, HSE06's change of gap, with the lattice free, always had the measured sign, and a median error of 0.02 eV, or 18% (15 to 34% in the meta-GGAs). It missed our check on the differences between one host's dopants. The array's shape matters. For 147 dopants in two shapes of cell, scaled to one concentration, r²SCAN's change of gap differed by a median of 0.012 eV (28% of it), and for one in ten by over 0.04 eV, or more than its own size. The edges are the host's own, at Γ and at Γ, and each is the mean of any states that the dopant splits, at one k-point of the cell. Its own states, a split-off one or another valley may lie further into the gap."], "agreement": {"margin": 0.01, "all methods": {"on_each_pair's_order": {"agree": 102, "disagree": 5, "too_close_to_tell": 13}}, "LAK against r²SCAN": {"on_each_pair's_order": {"agree": 113, "disagree": 0, "too_close_to_tell": 7}, "mean_difference": -0.00363, "mean_absolute_difference_as_percent_of_the_mean_size": 5.1}, "HSE06 against r²SCAN": {"on_each_pair's_order": {"agree": 90, "disagree": 5, "too_close_to_tell": 10}, "mean_difference": -0.0465, "mean_absolute_difference_as_percent_of_the_mean_size": 64.8}, "TASK against r²SCAN": {"on_each_pair's_order": {"agree": 96, "disagree": 0, "too_close_to_tell": 9}, "mean_difference": -0.00827, "mean_absolute_difference_as_percent_of_the_mean_size": 17.9}}}, {"quantity": "the change in the gap once the lattice is free, in eV", "methods_and_checks": ["Plane-wave PAW calculations in VASP 6.6.1 (our patched build) of ordered supercells with the undoped lattice, on r²SCAN's structures (with rVV10 in a layered host), with no spin–orbit coupling. Our own script unfolds their bands onto the host's. None of these functionals has the carriers' dynamical screening, which narrows a real doped crystal's gap, and only the hybrid has part of their exchange. The gap's narrowing by carriers missed our check: for Si in β-Ga₂O₃ and Zn in GaAs, HSE06 gave only about 12% of that inferred from measurements, and the meta-GGAs about 5%. For 11 isovalent dopants in tetrahedral hosts and In₂O₃, HSE06's change of gap, with the lattice free, always had the measured sign, and a median error of 0.02 eV, or 18% (15 to 34% in the meta-GGAs). It missed our check on the differences between one host's dopants. The array's shape matters. For 147 dopants in two shapes of cell, scaled to one concentration, r²SCAN's change of gap differed by a median of 0.012 eV (28% of it), and for one in ten by over 0.04 eV, or more than its own size. The edges are the host's own, at Γ and at Γ, and each is the mean of any states that the dopant splits, at one k-point of the cell. Its own states, a split-off one or another valley may lie further into the gap. To that is added the undoped host's change of gap, in r²SCAN, under the strain that would free the doped cell."], "agreement": {"margin": 0.01, "all methods": {"on_each_pair's_order": {"agree": 105, "disagree": 5, "too_close_to_tell": 10}}, "LAK against r²SCAN": {"on_each_pair's_order": {"agree": 112, "disagree": 0, "too_close_to_tell": 8}, "mean_difference": -0.0035, "mean_absolute_difference_as_percent_of_the_mean_size": 4.7}, "HSE06 against r²SCAN": {"on_each_pair's_order": {"agree": 91, "disagree": 5, "too_close_to_tell": 9}, "mean_difference": -0.0464, "mean_absolute_difference_as_percent_of_the_mean_size": 61.9}, "TASK against r²SCAN": {"on_each_pair's_order": {"agree": 99, "disagree": 0, "too_close_to_tell": 6}, "mean_difference": -0.00827, "mean_absolute_difference_as_percent_of_the_mean_size": 17.0}}}, {"quantity": "the Fermi level's depth into the valence band, in eV", "methods_and_checks": ["Plane-wave PAW calculations in VASP 6.6.1 (our patched build) of ordered supercells with the undoped lattice, on r²SCAN's structures (with rVV10 in a layered host), with no spin–orbit coupling. Our own script unfolds their bands onto the host's. The rise of the absorption edge, or of the Fermi level over the valence edge, missed our check: for 10 donors in oxides and GaN, HSE06's was always above the measured one, by a median of 0.24 eV, or 82%, and the meta-GGAs' by 0.23 to 0.29 eV. It had the right order in 39 of the 41 pairs of one lab's samples that differ by over 0.05 eV. Between two shapes of cell, for 120 donors and acceptors in r²SCAN, the dopant's effect on the Fermi level differed by a median of 0.006 eV (2% of its depth), and for one in ten by over 0.04 eV (9%). Its effect on the mass differed by under 4% of the mass for nine in ten."], "agreement": {"margin": 0.03, "all methods": {"on_each_pair's_order": {"agree": 0, "disagree": 0, "too_close_to_tell": 3}}, "TASK against r²SCAN": {"on_each_pair's_order": {"agree": 0, "disagree": 0, "too_close_to_tell": 3}, "mean_difference": 0.00333, "mean_absolute_difference_as_percent_of_the_mean_size": 2.5}, "LAK against r²SCAN": {"on_each_pair's_order": {"agree": 0, "disagree": 0, "too_close_to_tell": 3}, "mean_difference": -0.00133, "mean_absolute_difference_as_percent_of_the_mean_size": 1.0}, "HSE06 against r²SCAN": {"on_each_pair's_order": {"agree": 0, "disagree": 0, "too_close_to_tell": 1}, "mean_difference": 0.022, "mean_absolute_difference_as_percent_of_the_mean_size": 15.4}}}, {"quantity": "the holes' optical mass, in free electron masses", "methods_and_checks": ["Plane-wave PAW calculations in VASP 6.6.1 (our patched build) of ordered supercells with the undoped lattice, on r²SCAN's structures (with rVV10 in a layered host), with no spin–orbit coupling. Our own script unfolds their bands onto the host's. The masses missed our check against measured plasma energies: for 10 pairs of host and dopant, HSE06's median error was 32%, and the meta-GGAs' 19 to 34%. In HSE06, Mo in In₂O₃ got no mass, and counts as a miss. P in Ge was within 1%, Sn in In₂O₃ about 10% too light, C in GaAs 45% too heavy, and Nb in SrTiO₃ 65% too light. Two labs' masses for Al in ZnO themselves differ by a factor of 1.8. Between two shapes of cell, for 120 donors and acceptors in r²SCAN, the dopant's effect on the Fermi level differed by a median of 0.006 eV (2% of its depth), and for one in ten by over 0.04 eV (9%). Its effect on the mass differed by under 4% of the mass for nine in ten."], "agreement": {"margin": 0.1, "all methods": {"on_each_pair's_order": {"agree": 0, "disagree": 0, "too_close_to_tell": 3}}, "TASK against r²SCAN": {"on_each_pair's_order": {"agree": 1, "disagree": 0, "too_close_to_tell": 2}, "mean_difference": -0.0567, "mean_absolute_difference_as_percent_of_the_mean_size": 3.7}, "LAK against r²SCAN": {"on_each_pair's_order": {"agree": 1, "disagree": 0, "too_close_to_tell": 2}, "mean_difference": 0.00667, "mean_absolute_difference_as_percent_of_the_mean_size": 0.4}, "HSE06 against r²SCAN": {"on_each_pair's_order": {"agree": 0, "disagree": 0, "too_close_to_tell": 1}, "mean_difference": -0.225, "mean_absolute_difference_as_percent_of_the_mean_size": 14.5}}}, {"quantity": "the holes' optical mass over that of the undoped host's rigid bands with as many, less one, in %", "methods_and_checks": ["Plane-wave PAW calculations in VASP 6.6.1 (our patched build) of ordered supercells with the undoped lattice, on r²SCAN's structures (with rVV10 in a layered host), with no spin–orbit coupling. Our own script unfolds their bands onto the host's. Between two shapes of cell, for 120 donors and acceptors in r²SCAN, the dopant's effect on the Fermi level differed by a median of 0.006 eV (2% of its depth), and for one in ten by over 0.04 eV (9%). Its effect on the mass differed by under 4% of the mass for nine in ten."], "agreement": {"margin": 8.0, "all methods": {"on_each_pair's_order": {"agree": 0, "disagree": 0, "too_close_to_tell": 3}}, "TASK against r²SCAN": {"on_each_pair's_order": {"agree": 1, "disagree": 0, "too_close_to_tell": 2}, "mean_difference": 0.0, "mean_absolute_difference_as_percent_of_the_mean_size": null}, "LAK against r²SCAN": {"on_each_pair's_order": {"agree": 1, "disagree": 0, "too_close_to_tell": 2}, "mean_difference": 0.0, "mean_absolute_difference_as_percent_of_the_mean_size": null}, "HSE06 against r²SCAN": {"on_each_pair's_order": {"agree": 0, "disagree": 0, "too_close_to_tell": 1}, "mean_difference": -9.5, "mean_absolute_difference_as_percent_of_the_mean_size": null}}}, {"quantity": "the rise of the vertical absorption edge with holes, at the undoped lattice, in eV", "methods_and_checks": ["Plane-wave PAW calculations in VASP 6.6.1 (our patched build) of ordered supercells with the undoped lattice, on r²SCAN's structures (with rVV10 in a layered host), with no spin–orbit coupling. Our own script unfolds their bands onto the host's. None of these functionals has the carriers' dynamical screening, which narrows a real doped crystal's gap, and only the hybrid has part of their exchange. The rise of the absorption edge, or of the Fermi level over the valence edge, missed our check: for 10 donors in oxides and GaN, HSE06's was always above the measured one, by a median of 0.24 eV, or 82%, and the meta-GGAs' by 0.23 to 0.29 eV. It had the right order in 39 of the 41 pairs of one lab's samples that differ by over 0.05 eV."], "agreement": {"margin": 0.03, "all methods": {"on_each_pair's_order": {"agree": 2, "disagree": 0, "too_close_to_tell": 1}}, "TASK against r²SCAN": {"on_each_pair's_order": {"agree": 2, "disagree": 0, "too_close_to_tell": 1}, "mean_difference": 0.00267, "mean_absolute_difference_as_percent_of_the_mean_size": 3.7}, "LAK against r²SCAN": {"on_each_pair's_order": {"agree": 2, "disagree": 0, "too_close_to_tell": 1}, "mean_difference": -0.01, "mean_absolute_difference_as_percent_of_the_mean_size": 4.3}, "HSE06 against r²SCAN": {"on_each_pair's_order": {"agree": 0, "disagree": 0, "too_close_to_tell": 1}, "mean_difference": -0.0465, "mean_absolute_difference_as_percent_of_the_mean_size": 17.0}}}, {"quantity": "the lattice's mean linear strain over the dopants' density, in Å³", "methods_and_checks": [{"for": ["Be", "B", "Mg", "Al", "Si", "Ca", "Sc", "Cr", "Mn", "Zn", "Ge", "Y", "Zr", "Cd", "In", "Sn", "Hf", "Hg", "Pb"], "about": "r²SCAN in VASP 6.6.1 (our patched build): the stress of an ordered supercell, relaxed at the undoped lattice, over the host's stiffness. Against measured lattices, for 17 dopants in Si, Ge, diamond, GaAs, GaSb and two oxides, the median error in the strain over the dopants' density was 0.25 Å³, or 9%, with every sign right, which passed our check. In those oxides, Nb's in SrTiO₃ was 1% too large, and Sn's in In₂O₃ 37% too small. It has no layered host."}, {"for": ["Ti"], "about": "r²SCAN in VASP 6.6.1 (our patched build): the stress of an ordered supercell, relaxed at the undoped lattice, over the host's stiffness. Against measured lattices, for 17 dopants in Si, Ge, diamond, GaAs, GaSb and two oxides, the median error in the strain over the dopants' density was 0.25 Å³, or 9%, with every sign right, which passed our check. In those oxides, Nb's in SrTiO₃ was 1% too large, and Sn's in In₂O₃ 37% too small. It has no layered host. "}]}, {"quantity": "the scattering potential for holes, in eV Å³", "methods_and_checks": ["Plane-wave PAW calculations in VASP 6.6.1 (our patched build) of ordered supercells with the undoped lattice, on r²SCAN's structures (with rVV10 in a layered host), with no spin–orbit coupling. Our own script unfolds their bands onto the host's. The array folds host states near the valence edge onto each other, and the dopant's self-consistent potential mixes them. The scattering potential is the root-mean-square matrix element between those that first become nearly level, about 0.17 eV from the edge and 0.61 Å⁻¹ apart, times the cell's volume. Where a second band is nearly level at the same wavevector, the mean includes the element with it too, which may be zero by symmetry. In the Born approximation the rate of scattering between them goes as its square. It isn't a mobility, and says nothing of scattering between other states. It's left out where the dopant mixes them strongly with further levels. It hasn't been checked against measurements."], "agreement": {"margin": 10.0, "all methods": {"on_each_pair's_order": {"agree": 2, "disagree": 0, "too_close_to_tell": 1}}, "TASK against r²SCAN": {"on_each_pair's_order": {"agree": 2, "disagree": 0, "too_close_to_tell": 1}, "mean_difference": 1.67, "mean_absolute_difference_as_percent_of_the_mean_size": 4.8}, "LAK against r²SCAN": {"on_each_pair's_order": {"agree": 2, "disagree": 0, "too_close_to_tell": 1}, "mean_difference": 1.0, "mean_absolute_difference_as_percent_of_the_mean_size": 2.9}, "HSE06 against r²SCAN": {"on_each_pair's_order": {"agree": 0, "disagree": 0, "too_close_to_tell": 1}, "mean_difference": 5.0, "mean_absolute_difference_as_percent_of_the_mean_size": 19.6}}}, {"quantity": "the gap between the cell's own filled and empty bands, at the undoped lattice, in eV", "methods_and_checks": ["Plane-wave PAW calculations in VASP 6.6.1 (our patched build) of ordered supercells with the undoped lattice, on r²SCAN's structures (with rVV10 in a layered host), with no spin–orbit coupling. Our own script unfolds their bands onto the host's. It's over the k-points that were run, and counts the dopant's own bands. It's negative where they overlap, and isn't given where the carriers are clearly free or a band is partly filled. "], "agreement": {"margin": 0.01, "all methods": {"on_each_pair's_order": {"agree": 20, "disagree": 0, "too_close_to_tell": 1}}, "r²SCAN against HSE06": {"on_each_pair's_order": {"agree": 20, "disagree": 0, "too_close_to_tell": 1}, "mean_difference": -0.903, "mean_absolute_difference_as_percent_of_the_mean_size": 34.3}, "TASK against HSE06": {"on_each_pair's_order": {"agree": 20, "disagree": 0, "too_close_to_tell": 1}, "mean_difference": -0.376, "mean_absolute_difference_as_percent_of_the_mean_size": 14.3}, "LAK against HSE06": {"on_each_pair's_order": {"agree": 20, "disagree": 0, "too_close_to_tell": 1}, "mean_difference": -0.521, "mean_absolute_difference_as_percent_of_the_mean_size": 19.8}}}, {"quantity": "the scattering potential for electrons, in eV Å³", "methods_and_checks": ["Plane-wave PAW calculations in VASP 6.6.1 (our patched build) of ordered supercells with the undoped lattice, on r²SCAN's structures (with rVV10 in a layered host), with no spin–orbit coupling. Our own script unfolds their bands onto the host's. The array folds host states near the conduction edge onto each other, and the dopant's self-consistent potential mixes them. The scattering potential is the root-mean-square matrix element between those that first become nearly level, about 1.21 eV from the edge and 0.61 Å⁻¹ apart, times the cell's volume. Where a second band is nearly level at the same wavevector, the mean includes the element with it too, which may be zero by symmetry. In the Born approximation the rate of scattering between them goes as its square. It isn't a mobility, and says nothing of scattering between other states. It's left out where the dopant mixes them strongly with further levels. It hasn't been checked against measurements."], "agreement": {"margin": 10.0, "all methods": {"on_each_pair's_order": {"agree": 44, "disagree": 0, "too_close_to_tell": 34}}, "r²SCAN against HSE06": {"on_each_pair's_order": {"agree": 45, "disagree": 0, "too_close_to_tell": 33}, "mean_difference": -4.0, "mean_absolute_difference_as_percent_of_the_mean_size": 19.0}, "TASK against HSE06": {"on_each_pair's_order": {"agree": 45, "disagree": 0, "too_close_to_tell": 33}, "mean_difference": 0.692, "mean_absolute_difference_as_percent_of_the_mean_size": 12.4}, "LAK against HSE06": {"on_each_pair's_order": {"agree": 45, "disagree": 0, "too_close_to_tell": 33}, "mean_difference": -1.92, "mean_absolute_difference_as_percent_of_the_mean_size": 13.8}}}, {"quantity": "the Fermi level's depth into the conduction band, in eV", "methods_and_checks": ["Plane-wave PAW calculations in VASP 6.6.1 (our patched build) of ordered supercells with the undoped lattice, on r²SCAN's structures (with rVV10 in a layered host), with no spin–orbit coupling. Our own script unfolds their bands onto the host's. The rise of the absorption edge, or of the Fermi level over the valence edge, missed our check: for 10 donors in oxides and GaN, HSE06's was always above the measured one, by a median of 0.24 eV, or 82%, and the meta-GGAs' by 0.23 to 0.29 eV. It had the right order in 39 of the 41 pairs of one lab's samples that differ by over 0.05 eV. Between two shapes of cell, for 120 donors and acceptors in r²SCAN, the dopant's effect on the Fermi level differed by a median of 0.006 eV (2% of its depth), and for one in ten by over 0.04 eV (9%). Its effect on the mass differed by under 4% of the mass for nine in ten."], "agreement": {"margin": 0.03, "all methods": {"on_each_pair's_order": {"agree": 10, "disagree": 0, "too_close_to_tell": 5}}, "TASK against r²SCAN": {"on_each_pair's_order": {"agree": 10, "disagree": 0, "too_close_to_tell": 5}, "mean_difference": -0.0543, "mean_absolute_difference_as_percent_of_the_mean_size": 4.6}, "LAK against r²SCAN": {"on_each_pair's_order": {"agree": 10, "disagree": 0, "too_close_to_tell": 5}, "mean_difference": -0.0728, "mean_absolute_difference_as_percent_of_the_mean_size": 6.2}, "HSE06 against r²SCAN": {"on_each_pair's_order": {"agree": 5, "disagree": 0, "too_close_to_tell": 5}, "mean_difference": 0.025, "mean_absolute_difference_as_percent_of_the_mean_size": 1.9}}}, {"quantity": "the electrons' optical mass, in free electron masses", "methods_and_checks": ["Plane-wave PAW calculations in VASP 6.6.1 (our patched build) of ordered supercells with the undoped lattice, on r²SCAN's structures (with rVV10 in a layered host), with no spin–orbit coupling. Our own script unfolds their bands onto the host's. The masses missed our check against measured plasma energies: for 10 pairs of host and dopant, HSE06's median error was 32%, and the meta-GGAs' 19 to 34%. In HSE06, Mo in In₂O₃ got no mass, and counts as a miss. P in Ge was within 1%, Sn in In₂O₃ about 10% too light, C in GaAs 45% too heavy, and Nb in SrTiO₃ 65% too light. Two labs' masses for Al in ZnO themselves differ by a factor of 1.8. Between two shapes of cell, for 120 donors and acceptors in r²SCAN, the dopant's effect on the Fermi level differed by a median of 0.006 eV (2% of its depth), and for one in ten by over 0.04 eV (9%). Its effect on the mass differed by under 4% of the mass for nine in ten."], "agreement": {"margin": 0.04, "all methods": {"on_each_pair's_order": {"agree": 0, "disagree": 0, "too_close_to_tell": 10}}, "r²SCAN against HSE06": {"on_each_pair's_order": {"agree": 0, "disagree": 0, "too_close_to_tell": 10}, "mean_difference": 0.029, "mean_absolute_difference_as_percent_of_the_mean_size": 6.5}, "TASK against HSE06": {"on_each_pair's_order": {"agree": 0, "disagree": 0, "too_close_to_tell": 10}, "mean_difference": 0.0152, "mean_absolute_difference_as_percent_of_the_mean_size": 3.4}, "LAK against HSE06": {"on_each_pair's_order": {"agree": 0, "disagree": 0, "too_close_to_tell": 10}, "mean_difference": 0.0286, "mean_absolute_difference_as_percent_of_the_mean_size": 6.4}}}, {"quantity": "the electrons' optical mass over that of the undoped host's rigid bands with as many, less one, in %", "methods_and_checks": ["Plane-wave PAW calculations in VASP 6.6.1 (our patched build) of ordered supercells with the undoped lattice, on r²SCAN's structures (with rVV10 in a layered host), with no spin–orbit coupling. Our own script unfolds their bands onto the host's. Between two shapes of cell, for 120 donors and acceptors in r²SCAN, the dopant's effect on the Fermi level differed by a median of 0.006 eV (2% of its depth), and for one in ten by over 0.04 eV (9%). Its effect on the mass differed by under 4% of the mass for nine in ten."], "agreement": {"margin": 8.0, "all methods": {"on_each_pair's_order": {"agree": 0, "disagree": 0, "too_close_to_tell": 10}}, "r²SCAN against HSE06": {"on_each_pair's_order": {"agree": 0, "disagree": 0, "too_close_to_tell": 10}, "mean_difference": 2.4, "mean_absolute_difference_as_percent_of_the_mean_size": null}, "TASK against HSE06": {"on_each_pair's_order": {"agree": 0, "disagree": 0, "too_close_to_tell": 10}, "mean_difference": 3.4, "mean_absolute_difference_as_percent_of_the_mean_size": null}, "LAK against HSE06": {"on_each_pair's_order": {"agree": 0, "disagree": 0, "too_close_to_tell": 10}, "mean_difference": 2.8, "mean_absolute_difference_as_percent_of_the_mean_size": null}}}, {"quantity": "the rise of the vertical absorption edge with electrons, at the undoped lattice, in eV", "methods_and_checks": ["Plane-wave PAW calculations in VASP 6.6.1 (our patched build) of ordered supercells with the undoped lattice, on r²SCAN's structures (with rVV10 in a layered host), with no spin–orbit coupling. Our own script unfolds their bands onto the host's. None of these functionals has the carriers' dynamical screening, which narrows a real doped crystal's gap, and only the hybrid has part of their exchange. The rise of the absorption edge, or of the Fermi level over the valence edge, missed our check: for 10 donors in oxides and GaN, HSE06's was always above the measured one, by a median of 0.24 eV, or 82%, and the meta-GGAs' by 0.23 to 0.29 eV. It had the right order in 39 of the 41 pairs of one lab's samples that differ by over 0.05 eV."], "agreement": {"margin": 0.03, "all methods": {"on_each_pair's_order": {"agree": 14, "disagree": 0, "too_close_to_tell": 1}}, "TASK against r²SCAN": {"on_each_pair's_order": {"agree": 14, "disagree": 0, "too_close_to_tell": 1}, "mean_difference": -0.076, "mean_absolute_difference_as_percent_of_the_mean_size": 5.7}, "LAK against r²SCAN": {"on_each_pair's_order": {"agree": 14, "disagree": 0, "too_close_to_tell": 1}, "mean_difference": -0.0812, "mean_absolute_difference_as_percent_of_the_mean_size": 6.1}, "HSE06 against r²SCAN": {"on_each_pair's_order": {"agree": 9, "disagree": 0, "too_close_to_tell": 1}, "mean_difference": -0.0704, "mean_absolute_difference_as_percent_of_the_mean_size": 4.8}}}]}